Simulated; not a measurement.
{"formula": "ScAu2", "space_group": "I4/mmm", "property": "relaxed structure and ground state", "method": {"name": "r²SCAN", "program": "dft", "spin_orbit_shift_from": {"band gap": "r²SCAN+SOC", "formation energy": "r²SCAN+SOC"}, "in_general": "The crystal is relaxed with density functional theory in a plane-wave PAW code, using r²SCAN, a meta-GGA functional, with spin. DFT starts from a learned potential's guess (PET-MAD or PET-OMat) where that lies near the starting structure, and from the starting structure too where the guess goes far. A few collinear magnetic orders are tried wherever a moment survives, and the relaxation keeps the starting symmetry unless such an order lowers it. All this is at 0 K, for perfectly ordered crystals, without zero-point energy, spin–orbit coupling, a Hubbard U or long-range dispersion forces."}, "values": {"volume_Å3_per_atom": 18.31, "density_g_per_cm3": 13.27, "formation_energy_eV_per_atom": -0.874, "cohesive_energy_eV_per_atom": 4.5, "band_gap_eV": 0.0, "formation_energy_with_spin_orbit_eV_per_atom": -0.895, "band_gap_with_spin_orbit_eV": 0.0, "magnetic_order": "none"}, "structure": {"cell": {"a": 3.542, "c": 8.757}, "sites": [["Sc", "2a", 0, 0, 0], ["Au", "4e", 0, 0, 0.3368]], "relaxed_in": "r²SCAN", "starting_structure": "a calculated one from the Materials Project", "before_relaxation": {"space_group": "I4/mmm", "cell": {"a": 3.544, "c": 8.777}, "sites": [["Sc", "2a", 0, 0, 0], ["Au", "4e", 0, 0, 0.3369]]}}, "notes_on_the_results": {"notes": ["Relaxed ScAu₂: space group I4/mmm, 3 atoms in the primitive cell, 18.31 Å³ per atom, 13.27 g/cm³", "Neighbours: Sc has 10 Au (8 at 2.88 and 2 at 2.95 Å) and 4 Sc at 3.54 Å. Au has 5 Au (1 at 2.86 and 4 at 2.93 Å) and 5 Sc (4 at 2.88 and 1 at 2.95 Å).", "Formation energy: −0.874 eV per atom, from hcp Sc (space group P6_3/mmc, ferromagnetic in r²SCAN, unlike the real metal; the moments lower it by about 40 meV per atom) and fcc Au (space group Fm-3m).", "Magnetism: no moments. No lower state came from starting with parallel spins.", "Band gap (r²SCAN): none, so it is a metal. The density of states at the Fermi level, averaged over about 0.1 eV, is 0.34 per eV per atom.", "In r²SCAN it is a metal with spin–orbit coupling and without it. The coupling hardly changes the density of states at the Fermi level.", "In r²SCAN the coupling lowers the formation energy by 0.021 eV per atom, to −0.895."]}, "run_times": {"this_calculation": ["r²SCAN single point, 4 runs (3 atoms): from 3 s (576 k-points, light settings) to 6 s (576 k-points, spin-polarised, light settings) on 4 vCPUs (AMD EPYC), summing to 20 s.", "r²SCAN relaxation (3 atoms, 864 k-points, 5 steps): 9 s on 4 vCPUs (AMD EPYC).", "r²SCAN relaxation (3 atoms, 4,000 k-points, 5 steps): 11 s on 16 vCPUs (AMD EPYC).", "r²SCAN single point with band energies (3 atoms, 864 k-points, bands at 348 k-points): 8 s on 4 vCPUs (AMD EPYC).", "r²SCAN single point with density of states (3 atoms, 3,087 k-points): 13 s on 4 vCPUs (AMD EPYC).", "r²SCAN+SOC single point with density of states (3 atoms, 3,087 k-points): 12 s on 16 vCPUs (AMD EPYC).", "Together these used 9.5 vCPU-minutes."]}}